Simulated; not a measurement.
{"formula": "BaMg3In2", "space_group": "C2/m", "property": "relaxed structure and formation energy", "method": {"name": "r²SCAN", "program": "dft", "known_error": "On alloys and other crystals with few anions or none in our tests, it missed measured formation enthalpies by 0.05 eV per atom and volumes by 1.5% on average. Its competing phases and elements may have used one too. Put on one zero, their energies agreed within 0.13 meV per atom in nine of ten, but about one magnetic run in fifty ended in another state."}, "notes": ["A learned potential took the relaxation's first steps, and DFT finished it. No distortion of lower symmetry was looked for, except any that an order of spins or orbitals brings, so the crystal may be unstable against one.", "The hull is built from a list of measured and predicted phases of these elements, in the same method. Most of those were relaxed by a learned potential and then loosely by DFT, which in a few left the potential's cell as it was.", "The states at the Fermi level are averaged over about 0.1 eV.", "A label such as Mg1 counts that element's sites, in the structure's order.", "The formation energy is relative to bcc Ba, hcp Mg and tetragonal In.", "Our list of phases has no other structure of this formula, so none was compared."], "values": {"formation_energy_eV_per_atom": -0.335, "energy_above_hull_meV_per_atom": 16, "cohesive_energy_eV_per_atom": 2.33, "band_gap_eV": 0.0, "states_at_fermi_level_per_eV_per_atom": 0.48, "unenhanced_sommerfeld_coefficient_mJ_per_K2_per_mol_of_atoms": 1.14, "density_g_per_cm3": 4.18, "volume_Å3_per_atom": 29.1, "magnetic_order": "none", "dimensions_of_bonding": 3, "is_polar": false, "nearest_neighbours_Å": {"In–In": 2.83, "Mg–In": 2.91, "Ba–In": 3.68}, "neighbours": {"Ba": "7 In at 3.68 to 3.82 Å and 8 Mg at 3.96 to 4.21 Å", "Mg1": "3 In (2 at 2.92 and 1 at 2.98 Å), 7 Mg at 3.16 to 3.44 Å and 2 Ba at 3.96 and 3.97 Å [1 more In at 3.86 Å]", "Mg2": "4 In (1 at 2.94, 1 at 2.99 and 2 at 3.15 Å), 5 Mg (1 at 3.05, 2 at 3.22 and 2 at 3.40 Å) and 3 Ba (2 at 4.01 and 1 at 4.05 Å)", "Mg3": "3 In (1 at 2.91 and 2 at 2.94 Å), 6 Mg at 3.05 to 3.44 Å and 3 Ba (2 at 4.08 and 1 at 4.21 Å) [1 more In at 4.11 Å]", "In1": "6 Mg at 2.94 to 3.15 Å and 3 Ba (2 at 3.68 and 1 at 3.82 Å)", "In2": "1 In at 2.83 Å, 4 Mg (1 at 2.91, 2 at 2.92 and 1 at 2.94 Å) and 4 Ba (2 at 3.69 and 2 at 3.79 Å)"}, "lowest_mixture_of_other_formulas": [{"formula": "BaMg2In2", "space_group": "I4/mmm", "share_of_atoms": 0.833, "formation_energy_eV_per_atom": -0.421, "structure_is_from": "the Materials Project"}, {"formula": "Mg", "share_of_atoms": 0.167}], "energy_above_that_mixture_meV_per_atom": 16}, "structure": {"cell": {"a": 17.861, "b": 4.801, "c": 8.972, "beta": 114.78}, "sites": [["Ba", "4i", 0.1508, 0, 0.0718], ["Mg", "4i", 0.037, 0, 0.3679], ["Mg", "4i", 0.3162, 0, 0.5482], ["Mg", "4i", 0.4091, 0, 0.3303], ["In", "4i", 0.1888, 0, 0.6828], ["In", "4i", 0.4788, 0, 0.8292]], "relaxed_in": "r²SCAN", "before_relaxation": {"source": "a calculated one from the Alexandria database", "space_group": "C2/m", "cell": {"a": 17.854, "b": 4.807, "c": 9.06, "beta": 114.71}, "sites": [["Ba", "4i", 0.1506, 0, 0.0703], ["Mg", "4i", 0.0392, 0, 0.3711], ["Mg", "4i", 0.3155, 0, 0.5469], ["Mg", "4i", 0.409, 0, 0.3273], ["In", "4i", 0.1908, 0, 0.6902], ["In", "4i", 0.4774, 0, 0.8289]]}}, "notes_on_the_results": {"notes": ["The relaxed crystal is itself among the listed phases, one from Alexandria.", "No lower state came from starting with parallel or opposed spins."]}, "run_times": {"relaxation_and_ground_state": ["The learned potential PET-MAD, first guess at the structure, which DFT may not use (12 atoms): 13 s on 4 vCPUs (Intel Xeon).", "r²SCAN single point, 3 runs (12 atoms): from 14 s (120 k-points, light settings) to 25 s (36 k-points, spin-polarised) on 4 vCPUs (AMD EPYC), summing to 55 s.", "r²SCAN single point, 8 runs: from 11 s (12 atoms, 108 k-points, spin-polarised, light settings) to 22 s (24 atoms, 60 k-points, spin-polarised, light settings) on 16 vCPUs (AMD EPYC), summing to 2.1 min.", "r²SCAN relaxation (12 atoms, 135 k-points, 6 steps): 18 s on 16 vCPUs (AMD EPYC).", "r²SCAN single point with band energies (12 atoms, 135 k-points, bands at 204 k-points): 20 s on 16 vCPUs (AMD EPYC).", "Together these used 49 vCPU-minutes."]}}